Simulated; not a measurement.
{"formula": "C16H18", "space_group": "C2/c", "property": "effective masses", "method": {"name": "r²SCAN+rVV10 without spin–orbit coupling or phonons, as the bare bands' conductivity masses, averaged over each edge's carriers at 300 K", "program": "The DFT code and BoltzTraP2 26.3.1"}, "notes": ["A carrier's mass is the harmonic mean over directions.", "The distance to the next band is the least at one k-point, among the states within 0.1 eV of the edge.", "A density-of-states mass gives the effective density of states at 300 K, and can lie under the conductivity mass where a band isn't parabolic.", "Values are capped at 50 mₑ. A heavier mass is only rough, and the interpolation's noise can make it far too light.", "Coordinates of k are in the reciprocal axes of the conventional cell.", "The remaining notes are on the crystal's structure and ground state.", "In a crystal of molecules, the gap in r²SCAN+rVV10 was typically 35 to 45% narrower than by G₀W₀ in our tests."], "caution": "Some of these results are doubtful; see the notes after them.", "values": {"electron_mass_mₑ": 2.4, "electron_masses_by_direction_mₑ": {"at 2° from the normal to the bc plane": 1.7, "at 2° from c": 2.3, "along b": 4.8}, "electron_density_of_states_mass_mₑ": 3.1, "effective_density_of_conduction_states_at_300_K_per_cm3": 1.4e+20, "conduction_bottom_at": "zone-boundary point k = (1, 0, 0)", "distance_to_the_next_conduction_band_eV": 0.0, "hole_mass_mₑ": 26, "hole_masses_by_direction_mₑ": {"along b": 16, "along c": 19, "normal to the bc plane": "over 50"}, "hole_density_of_states_mass_mₑ": 22, "effective_density_of_valence_states_at_300_K_per_cm3": 2.5e+21, "valence_top_at": "near k = (0, 0.6, 0)", "distance_to_the_next_valence_band_eV": 0.0}, "structure": {"cell": {"a": 10.279, "b": 5.471, "c": 19.202, "beta": 91.58}, "sites": [["C", "8f", 0.111, 0.249, 0.4998], ["C", "8f", 0.1351, 0.0181, 0.8859], ["C", "8f", 0.1447, 0.4837, 0.1138], ["C", "8f", 0.1663, 0.1435, 0.3217], ["C", "8f", 0.1796, 0.1233, 0.4497], ["C", "8f", 0.1838, 0.3757, 0.5501], ["C", "8f", 0.1826, 0.3554, 0.6781], ["C", "8f", 0.2455, 0.2089, 0.8819], ["H", "8f", 0.0054, 0.2483, 0.4997], ["H", "8f", 0.0356, 0.0861, 0.8862], ["H", "8f", 0.0448, 0.4174, 0.1132], ["H", "8f", 0.1253, 0.0609, 0.2741], ["H", "8f", 0.1253, 0.3266, 0.3262], ["H", "8f", 0.1421, 0.1717, 0.6735], ["H", "8f", 0.1457, 0.4381, 0.7254], ["H", "8f", 0.2435, 0.3087, 0.8326], ["H", "8f", 0.2478, 0.337, 0.9256]], "relaxed_in": "r²SCAN+rVV10", "starting_structure": "a measured one from the Crystallography Open Database"}, "ground_state": {"method": "r²SCAN+rVV10", "program": "dft", "energy_above_hull_meV_per_atom": 120, "magnetic_order": "none"}, "notes_on_the_results": {"notes": ["Holes, whose edge lies at a point near k = (0, 0.6, 0): 16.3 mₑ along b, 19.3 along c and 330 normal to the bc plane, with a harmonic mean of 25.8. Their density-of-states mass, with all bands and valleys, is 21.6 mₑ. At the edge's own wavevector, the next band lies 0.02 eV lower. Among the states within 0.1 eV of the edge, that vertical distance falls to zero.", "The remaining notes are on the crystal's structure and ground state.", "Its volume ends 5% smaller than in the measured structure from which it began. The calculation leaves out thermal and zero-point expansion."], "on_the_method": {"known_error": "We have no test on crystals of molecules or on bands as narrow as its holes', whose masses depend strongly on the functional, and whose real carriers often hop as small polarons."}}, "run_times": {"this_property": ["r²SCAN+rVV10 single point with band energies, 7 runs (68 atoms, 25 k-points): from 14 s (bands at 1 k-point) to 67 s (bands at 123 k-points) on 16 vCPUs, summing to 4.9 min.", "BoltzTraP2, band interpolation and Boltzmann transport (68 atoms, 6 bands, 569 irreducible k-points): 21 s on 4 vCPUs (AMD EPYC).", "Together these used 80 vCPU-minutes."]}}